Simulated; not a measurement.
{"formula": "K2MoOS3", "space_group": "Pnma", "property": "band gap", "method": {"name": "HSE06, without phonons or spin–orbit coupling, but for the values that name the coupling", "program": "dft", "known_error": "In our tests on 25 oxides of early transition metals to which it gave 2 to 4 eV, HSE06 missed the measured gap, mostly an edge of absorption, by 0.4 eV on average, and was usually too wide."}, "structure": {"cell": {"a": 9.014, "b": 6.993, "c": 11.16}, "sites": [["K", "4c", 0.049, 0.25, 0.1912], ["K", "4c", 0.3431, 0.25, 0.8729], ["Mo", "4c", 0.2611, 0.25, 0.5443], ["O", "4c", 0.2454, 0.25, 0.3893], ["S", "4c", 0.4958, 0.25, 0.5986], ["S", "8d", 0.1523, 0.5028, 0.6217]], "relaxed_in": "r²SCAN+rVV10", "starting_structure": "a calculated one from the Open Quantum Materials Database"}, "values": {"band_gap_eV": 2.45, "gap_type": "direct", "valence_top_at": "Γ", "conduction_bottom_at": "Γ", "least_direct_gap_eV": 2.45, "band_gap_with_spin_orbit_eV": 2.44}, "ground_state": {"method": "r²SCAN+rVV10", "program": "dft", "energy_above_hull_meV_per_atom": 11, "band_gap_eV": 1.88, "magnetic_order": "none"}, "notes_on_the_results": {"notes": ["The gap with spin–orbit coupling is HSE06's, less the 0.01 eV that the coupling takes from the gap in r²SCAN on this structure."]}, "run_times": {"this_property": ["HSE06 single point with band energies (28 atoms, 18 k-points, bands at 7 k-points): 31 s on 32 vCPUs (Intel Xeon).", "r²SCAN single point (28 atoms, 18 k-points): 21 s on 4 vCPUs (Intel Xeon).", "r²SCAN single point (28 atoms, 60 k-points): 18 s on 16 vCPUs (Intel Xeon).", "r²SCAN single point with band energies (28 atoms, 18 k-points, bands at 40 k-points): 18 s on 16 vCPUs (Intel Xeon).", "r²SCAN single point with band energies (28 atoms, 18 k-points, bands at 4 k-points): 81 s on 4 vCPUs (Intel Xeon).", "r²SCAN+SOC single point with band energies (28 atoms, 18 k-points, with a search for the band edges over many further k-points): 39 s on 16 vCPUs (Intel Xeon).", "Together these used 43 vCPU-minutes.", "Of these, the runs added for a study of the band edges with spin–orbit coupling (methods run: r²SCAN, r²SCAN+SOC) used 27 vCPU-minutes.", "A calculation may also rest on runs that weren't added for it."]}}